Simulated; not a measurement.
{"formula": "C4H3CuI2N2", "space_group": "P2_12_12_1", "property": "relaxed structure and formation energy", "method": {"name": "r²SCAN+rVV10", "program": "dft", "known_error": "On molecular and organic crystals with hydrogen in our tests, none with a Hubbard U, it put 14 formation energies 0.1 eV per atom below their measured enthalpies, and made volumes 5% too small, on average. Its competing phases and elements may have used any of our builds. Put on one zero, their energies agreed within 0.13 meV per atom in nine of ten, but about one magnetic run in fifty ended in another state."}, "notes": ["The values with spin–orbit coupling rest on a further run, with no atom moved. All the others leave it out.", "The hull is built from a list of measured and predicted phases of these elements, in the same method. Most of those were relaxed by a learned potential and then loosely by DFT, which in a few left the potential's cell as it was.", "In our tests the cohesive energies of 22 transition metals missed by 0.4 eV per atom on average, and a compound carries its elements' errors in proportion.", "The formation energy leaves out zero-point energy, which matters with so much hydrogen.", "An organic compound can lie far above the hull and still keep, since its bonds change only over high barriers.", "The groups are judged by their atoms' distances, and leave out bonds to metals.", "A label such as C1 counts that element's sites, in the structure's order.", "The formation energy is relative to fcc Cu, graphite, N₂ molecules, H₂ molecules and solid I₂.", "Another structure of this formula may hold other molecules, as an isomer does, and then isn't a form of the same compound.", "r²SCAN binds monovalent Cu in halides too weakly against divalent Cu and the metal, by 0.3 to 0.5 eV for each Cu atom in our tests against measurement. So it makes the real CuCl, CuBr and CuI unstable, and halides with less Cu too stable.", "r²SCAN+rVV10 puts Cu's and Ag's filled d levels too high, so such a compound's gap is typically 0.6 to 1.1 eV too narrow, and can close."], "structure": {"cell": {"a": 4.064, "b": 10.782, "c": 17.498}, "sites": [["Cu", "4a", 0.1599, 0.2206, 0.0474], ["C", "4a", 0.0011, 0.5766, 0.315], ["C", "4a", 0.0361, 0.4713, 0.2704], ["C", "4a", 0.2189, 0.8563, 0.1395], ["C", "4a", 0.2541, 0.9599, 0.0927], ["N", "4a", 0.0728, 0.8604, 0.2068], ["N", "4a", 0.1403, 0.0704, 0.1156], ["H", "4a", 0.0854, 0.6668, 0.2956], ["H", "4a", 0.1543, 0.476, 0.2149], ["H", "4a", 0.1296, 0.045, 0.5369], ["I", "4a", 0.0949, 0.3174, 0.6043], ["I", "4a", 0.1536, 0.1402, 0.9082]], "relaxed_in": "r²SCAN+rVV10", "before_relaxation": {"source": "a measured one from the Crystallography Open Database", "space_group": "P2_12_12_1", "cell": {"a": 4.183, "b": 10.814, "c": 17.961}, "sites": [["Cu", "4a", 0.141, 0.2201, 0.0512], ["C", "4a", 0.0006, 0.5712, 0.3137], ["C", "4a", 0.02, 0.4686, 0.2696], ["C", "4a", 0.2105, 0.8542, 0.1423], ["C", "4a", 0.236, 0.9571, 0.096], ["N", "4a", 0.0847, 0.857, 0.2079], ["N", "4a", 0.1257, 0.0659, 0.1192], ["H", "4a", 0.0782, 0.6463, 0.2961], ["H", "4a", 0.1084, 0.4762, 0.2223], ["H", "4a", 0.1706, 0.0502, 0.5492], ["I", "4a", 0.1144, 0.3184, 0.6055], ["I", "4a", 0.1379, 0.1423, 0.9126]]}}, "values": {"formation_energy_eV_per_atom": 0.067, "energy_above_hull_meV_per_atom": 299, "cohesive_energy_eV_per_atom": 4.47, "band_gap_eV": 1.09, "gap_is_direct": false, "least_direct_gap_eV": 1.47, "density_g_per_cm3": 3.43, "volume_Å3_per_atom": 15.97, "magnetic_order": "none", "formation_energy_with_spin_orbit_eV_per_atom": 0.071, "band_gap_with_spin_orbit_eV": 1.05, "least_direct_gap_with_spin_orbit_eV": 1.42, "covalent_groups_of_non_metals_per_formula_unit": {"C4H3IN2": 1}, "dimensions_of_bonding": 1, "is_polar": false, "nearest_neighbours_Å": {"C–H": 1.08, "C–N": 1.32, "Cu–N": 2.01, "C–I": 2.11, "Cu–I": 2.58}, "neighbours": {"Cu": "1 N at 2.01 Å, 3 I (1 at 2.58, 1 at 2.62 and 1 at 2.66 Å) and 2 Cu at 2.70 Å [CuNI₃ tetrahedron, angles 101 to 119°]", "C1, C2 and C4": "1 H at 1.08 to 1.09 Å, 1 N at 1.34 Å and 1 C at 1.39 Å (N–C–C 120 to 122°)", "C3": "1 N at 1.32 Å, 1 C at 1.39 Å (N–C–C 123°) and 1 I at 2.11 Å", "N1": "2 C at 1.32 and 1.34 Å (116° apart)", "N2": "2 C at 1.34 Å (118° apart) and 1 Cu at 2.01 Å", "H1, H2 and H3": "1 C at 1.08 to 1.09 Å", "I1": "1 C at 2.11 Å", "I2": "3 Cu (1 at 2.58, 1 at 2.62 and 1 at 2.66 Å)"}, "shortest_distances_of_other_pairs_Å": {"Cu–C": 2.94}, "lowest_mixture_of_other_formulas": [{"formula": "NH4I", "space_group": "P4/nmm", "share_of_atoms": 0.375, "formation_energy_eV_per_atom": -0.499, "structure_is_from": "the Materials Project"}, {"formula": "C", "share_of_atoms": 0.333}, {"formula": "Cu4I5", "space_group": "I-4", "share_of_atoms": 0.188, "formation_energy_eV_per_atom": -0.215, "structure_is_from": "OQMD"}, {"formula": "N2", "space_group": "P4_2/mnm", "share_of_atoms": 0.104, "formation_energy_eV_per_atom": -0.047, "structure_is_from": "the Materials Project"}], "energy_above_that_mixture_meV_per_atom": 299}, "measured": ["Measured at an unlisted temperature: a = 4.183 Å, b = 10.814 Å and c = 17.961 Å (Näther et al., Inorganic Chemistry, 2003; COD 4313429). The relaxed volume is 5.6% smaller. In the measured cell, the relaxed fractional coordinates put every atom but H within 0.11 Å of its measured place, and every H within 0.29 Å. A measured place of H is often rough, above all where it was found with X-rays, which hardly see H and put it too near the atom that it is bonded to. One C atom's nearest N in the measured crystal lies at 1.29 Å, and in the relaxed one those two lie 1.32 Å apart. Either the calculation or the measurement may be at fault, since published coordinates are often much less sure than the cell.", "Measured: volume 16.93 Å³/atom (293 K, diffraction)."], "notes_on_the_results": {"notes": ["DFT reaches this structure both by itself and after a learned potential has taken the relaxation's first steps. No distortion of lower symmetry was looked for, except any that an order of spins or orbitals brings, so the crystal may be unstable against one.", "Its volume ends 6% smaller than in the measured structure from which it began. The calculation leaves out thermal and zero-point expansion.", "Through its 1 N and 3 I, Cu shares edges with 2 Cu, and corners with 2 Cu (Cu–I–Cu 101°). That count leaves out C.", "The strongest bonds, judged by their lengths, form chains, and the shortest contact between those is N–H at 2.60 Å. Between atoms other than H it is C–N at 3.61 Å.", "Another structure of this formula, a measured one (COD 4313430) in space group P2_1/c, lies 15 meV per atom below the crystal. That structure has a formation energy of 0.052 eV per atom and 15.5 Å³ per atom, and is listed with 48 atoms in its primitive cell. On its own mesh of k-points, that structure's gap is 1.0 eV in r²SCAN+rVV10.", "The relaxed crystal is itself among the listed phases, and the Materials Project or the COD lists a sample in its space group.", "No lower state came from starting with parallel or opposed spins.", "The band gap is indirect, from Γ to the zone-boundary point k = (0.5, 0, 0). The least direct gap lies at Γ. Here k is in the reciprocal axes of the conventional cell."]}, "run_times": {"relaxation_and_ground_state": ["The learned potential PET-MAD, first guess at the structure, which DFT may not use (48 atoms): 26 s on 4 vCPUs (Intel Xeon).", "r²SCAN+rVV10 single point, 3 runs (48 atoms, spin-polarised): from 15 s (12 k-points) to 25 s (16 k-points) on 16 vCPUs (AMD EPYC), summing to 60 s.", "r²SCAN+rVV10 single point, 2 runs (48 atoms, 8 k-points): 18 s (light settings) and 23 s on 4 vCPUs (AMD EPYC).", "r²SCAN+rVV10 relaxation, 4 runs (48 atoms): from 24 s (8 k-points, 8 steps) to 56 s (16 k-points, 9 steps) on 16 vCPUs (AMD EPYC), summing to 2.8 min.", "r²SCAN+rVV10 single point with band energies, 2 runs (48 atoms, 16 k-points): 20 s (bands at 8 k-points) and 35 s (bands at 37 k-points) on 16 vCPUs (AMD EPYC).", "r²SCAN+rVV10+SOC single point with band energies (48 atoms, 8 k-points, bands at 13 k-points): 64 s on 16 vCPUs (AMD EPYC).", "Together these used 96 vCPU-minutes."]}}